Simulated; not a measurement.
{"material": "Cd(0001) on Al-ended Ta₂AlC(0001) (211 MAX structure)", "family": "metal films on conducting carbides and nitrides", "design": {"metal": "Cd(0001)", "substrate": "Ta2AlC(0001):Al"}, "interface": "Cd(0001) on Al-ended Ta₂AlC(0001) (211 MAX structure)", "metal_structure": "hcp", "model": "A clean film on a clean face, at 0 K. It is strained to a common cell with at least six of its atoms to a layer, and never to a smaller one or a multiple of that, even where the two lattices match, so it usually meets the face at many different sites. The work of adhesion is the work to part them, or twice the metal's surface energy if that is less. The contact angle follows from it by the Young–Dupré equation.", "method": "r²SCAN+rVV10 with PAW at 450 eV, in the DFT code. The learned potential PET-MAD searched for the face's reconstruction and the film's placing, and DFT relaxed the lowest that it found, with the ceramic's lower half held and the film's outer layers rigid. There is no dipole correction. Each material's crystal and surface energy, and an insulator's band edges, were calculated once beforehand, and aren't among this design's timed runs.", "check_against_measurements": {"summary": "The work of adhesion was compared with published wetting, mostly read at second hand (Samsonov 1980, Xiao 1996, Nicholas 1998, Frage 2002, and others). Nearly all is of liquid drops, whose works were divided by 0.78, the median ratio of the liquids' measured tensions to the calculated surface energies. Only six pairs on these crystals were scored, too few for a verdict. Changes between Ag, Cu, Co and Ni on TiN were 0.89 J/m² off, against 1.68 for predicting none. The one change of substrate was 2.7 J/m² off, against a single doubtful angle for Co on ZrN, so the least change is supported only for a change of metal. On TiN and TiC, Ag, Cu, Co and Sn came out 0.5 to 1.2 J/m² too high. Pairs that reacted in the laboratory or were disputed were left out, though some are allowed here, such as Co on TiC. The angle was not scored, and the height is unchecked. Those six are all on the rock salt structure. Two that were found later, Cu on Mo₂C and Ag on Ti₂SnC, were missed by 0.1 and 0.2 J/m². The second was calculated to wet fully, so its value is just twice silver's surface energy. The other structures are unchecked, as are films of Sb, Bi and compounds.", "properties": {"work of adhesion": {"bar": "missed, with an error in a change of 1.30 J/m² where at most 0.45 was allowed, on 4 independent changes where 8 were needed", "least_change_taken_as_resolved": "1.5 J/m²"}}}, "known_limit": "The work to part is the strained film's, while the metal's surface energy is the unstrained one. The contact angle, the cap on the work of adhesion and any interface energy therefore mix the two, and may be biased where the strain changes the film's area by over 5%, as it does in this cell. The size of that bias wasn't calculated.", "warnings": ["This face's ending names its highest atoms, or an ionic crystal's highest cation, which needn't make up its whole outer plane."], "work_of_adhesion_J_per_m2": 0.92, "work_to_part_J_per_m2": 1.8, "work_to_part_before_sides_relax_J_per_m2": 1.85, "work_to_part_by_PET_MAD_J_per_m2": 1.29, "given_back_as_sides_relax_J_per_m2": {"film": 0.04, "ceramic": 0.01}, "contact_angle_degrees": 0, "metal_surface_energy_J_per_m2": 0.46, "ceramic_surface_energy_mean_of_both_faces_J_per_m2": 2.78, "first_layer_above_highest_ceramic_atom_angstrom": 2.5, "first_layer_to_nearest_ceramic_atom": {"Cd–Al": {"least_angstrom": 2.7, "mean_angstrom": 2.78, "film_atoms": 7, "film_atoms_near_the_least": 7, "near_means_within_angstrom": 0.35}, "Cd–Ta": {"least_angstrom": 4.49, "mean_angstrom": 4.85, "film_atoms": 7, "film_atoms_near_the_least": 2, "near_means_within_angstrom": 0.35}, "Cd–C": {"least_angstrom": 5.97, "mean_angstrom": 6.09, "film_atoms": 7, "film_atoms_near_the_least": 7, "near_means_within_angstrom": 0.35}}, "in_the_top_angstrom_of_a_cell_of_the_bare_face": "1 Al", "area_angstrom2": 57.1, "film_principal_strains": [0.0336, 0.0336], "angle_as_laid_between_film_shortest_in_plane_bond_and_face_shortest_repeat_degrees": 21.8, "k_mesh": [4, 4, 1], "crystals": ["Ta₂AlC is indexed in P63/mmc, with a = 3.069 Å, c = 13.909 Å, as DFT relaxed it. It started from the Materials Project's entry mp-1025441, which PET-MAD relaxed first."], "structure_relaxed_by_PET_MAD": {"cell_angstrom": [[-7.672, 2.658, 0.0], [-6.137, -5.315, 0.0], [0.0, 0.0, 33.174]], "elements": ["Al", "Al", "Al", "Al", "Al", "Al", "Al", "Ta", "Ta", "Ta", "Ta", "Ta", "Ta", "Ta", "C", "C", "C", "C", "C", "C", "C", "Ta", "Ta", "Ta", "Ta", "Ta", "Ta", "Ta", "Al", "Al", "Al", "Al", "Al", "Al", "Al", "Ta", "Ta", "Ta", "Ta", "Ta", "Ta", "Ta", "C", "C", "C", "C", "C", "C", "C", "Ta", "Ta", "Ta", "Ta", "Ta", "Ta", "Ta", "Cd", "Cd", "Cd", "Cd", "Cd", "Cd", "Cd", "Cd", "Cd", "Cd", "Cd", "Cd", "Cd", "Cd", "Cd", "Cd", "Cd", "Cd", "Cd", "Cd", "Cd", "Cd", "Cd", "Cd", "Cd", "Cd", "Cd", "Cd"], "positions_angstrom": [[-4.601, 0.932, 17.199], [-9.212, -1.772, 17.206], [-7.658, -4.414, 17.176], [-6.153, -1.797, 17.2], [-12.25, -1.804, 17.183], [-3.035, -1.769, 17.193], [-7.712, 0.887, 17.18], [-9.202, -3.537, 14.992], [-7.672, -0.888, 14.996], [-6.128, -3.538, 14.993], [-4.6, -0.884, 15.006], [-10.732, -0.888, 14.992], [-1.536, -0.884, 14.986], [-6.131, 1.765, 14.992], [-10.737, -2.657, 13.734], [-9.202, 0.001, 13.734], [-7.665, -2.658, 13.735], [-6.133, -0.001, 13.737], [-4.597, -2.655, 13.737], [-3.066, 0.002, 13.736], [0.005, 0.001, 13.738], [-4.602, 0.887, 12.467], [-9.204, -1.77, 12.465], [-7.67, -4.428, 12.465], [-6.135, -1.77, 12.468], [-12.273, -1.769, 12.466], [-3.068, -1.769, 12.467], [-7.669, 0.886, 12.466], [-9.206, -3.543, 10.207], [-7.672, -0.886, 10.207], [-6.137, -3.543, 10.207], [-4.603, -0.886, 10.207], [-10.74, -0.886, 10.207], [-1.534, -0.886, 10.207], [-6.137, 1.772, 10.207], [-4.601, 0.886, 7.965], [-9.204, -1.771, 7.965], [-7.67, -4.429, 7.965], [-6.136, -1.771, 7.965], [-12.273, -1.771, 7.965], [-3.067, -1.771, 7.965], [-7.67, 0.886, 7.965], [-10.738, -2.657, 6.7], [-9.204, 0.001, 6.7], [-7.67, -2.657, 6.7], [-6.135, 0.001, 6.7], [-4.601, -2.657, 6.7], [-3.067, 0.001, 6.7], [-13.807, -2.657, 6.7], [-9.203, -3.542, 5.5], [-7.669, -0.885, 5.5], [-6.135, -3.542, 5.5], [-4.6, -0.885, 5.5], [-10.738, -0.885, 5.5], [-1.532, -0.885, 5.5], [-6.135, 1.773, 5.5], [-18.0, -0.363, 19.672], [-13.133, -4.125, 19.788], [-15.609, -2.345, 19.819], [-16.012, -5.358, 19.691], [-18.439, -3.432, 19.552], [-12.825, -1.104, 19.762], [-21.34, -4.551, 19.667], [-10.995, -1.386, 22.271], [-13.847, -2.525, 22.329], [-16.269, -0.623, 22.281], [-16.723, -3.685, 22.255], [-19.091, -1.773, 22.238], [-19.552, -4.784, 22.226], [-14.288, -5.576, 22.27], [-18.018, -0.375, 24.888], [-13.195, -4.172, 24.888], [-15.606, -2.274, 24.888], [-16.045, -5.311, 24.888], [-18.456, -3.412, 24.888], [-12.757, -1.134, 24.888], [-21.305, -4.551, 24.888], [-11.003, -1.388, 27.674], [-13.853, -2.527, 27.674], [-16.264, -0.628, 27.674], [-16.702, -3.666, 27.674], [-19.114, -1.767, 27.674], [-19.552, -4.804, 27.674], [-14.291, -5.564, 27.674]]}, "structure_relaxed_by_DFT": {"cell_angstrom": [[-7.672, 2.658, 0.0], [-6.137, -5.315, 0.0], [0.0, 0.0, 33.174]], "elements": ["Al", "Al", "Al", "Al", "Al", "Al", "Al", "Ta", "Ta", "Ta", "Ta", "Ta", "Ta", "Ta", "C", "C", "C", "C", "C", "C", "C", "Ta", "Ta", "Ta", "Ta", "Ta", "Ta", "Ta", "Al", "Al", "Al", "Al", "Al", "Al", "Al", "Ta", "Ta", "Ta", "Ta", "Ta", "Ta", "Ta", "C", "C", "C", "C", "C", "C", "C", "Ta", "Ta", "Ta", "Ta", "Ta", "Ta", "Ta", "Cd", "Cd", "Cd", "Cd", "Cd", "Cd", "Cd", "Cd", "Cd", "Cd", "Cd", "Cd", "Cd", "Cd", "Cd", "Cd", "Cd", "Cd", "Cd", "Cd", "Cd", "Cd", "Cd", "Cd", "Cd", "Cd", "Cd", "Cd"], "positions_angstrom": [[-4.589, 0.986, 17.136], [-9.22, -1.772, 17.158], [-7.676, -4.416, 17.124], [-6.194, -1.833, 17.142], [-12.238, -1.806, 17.131], [-2.996, -1.816, 17.13], [-7.704, 0.876, 17.123], [-9.196, -3.542, 14.927], [-7.671, -0.884, 14.935], [-6.134, -3.551, 14.938], [-4.599, -0.886, 14.966], [-10.738, -0.892, 14.928], [-1.527, -0.885, 14.933], [-6.136, 1.774, 14.934], [-10.74, -2.66, 13.671], [-9.205, -0.0, 13.673], [-7.668, -2.658, 13.674], [-6.135, -0.004, 13.683], [-4.601, -2.654, 13.684], [-3.072, -0.002, 13.681], [0.001, -0.001, 13.669], [-4.607, 0.88, 12.423], [-9.207, -1.773, 12.415], [-7.675, -4.431, 12.418], [-6.135, -1.773, 12.425], [-12.276, -1.77, 12.418], [-3.073, -1.77, 12.423], [-7.672, 0.882, 12.418], [-9.206, -3.543, 10.207], [-7.672, -0.886, 10.207], [-6.137, -3.543, 10.207], [-4.603, -0.886, 10.207], [-10.74, -0.886, 10.207], [-1.534, -0.886, 10.207], [-6.137, 1.772, 10.207], [-4.601, 0.886, 7.965], [-9.204, -1.771, 7.965], [-7.67, -4.429, 7.965], [-6.136, -1.771, 7.965], [-12.273, -1.771, 7.965], [-3.067, -1.771, 7.965], [-7.67, 0.886, 7.965], [-10.738, -2.657, 6.7], [-9.204, 0.001, 6.7], [-7.67, -2.657, 6.7], [-6.135, 0.001, 6.7], [-4.601, -2.657, 6.7], [-3.067, 0.001, 6.7], [-13.807, -2.657, 6.7], [-9.203, -3.542, 5.5], [-7.669, -0.885, 5.5], [-6.135, -3.542, 5.5], [-4.6, -0.885, 5.5], [-10.738, -0.885, 5.5], [-1.532, -0.885, 5.5], [-6.135, 1.773, 5.5], [-18.043, -0.338, 19.624], [-13.202, -4.162, 19.741], [-15.609, -2.234, 19.772], [-15.997, -5.303, 19.655], [-18.425, -3.42, 19.451], [-12.744, -1.128, 19.723], [-21.324, -4.562, 19.632], [-10.995, -1.384, 22.204], [-13.85, -2.525, 22.236], [-16.283, -0.621, 22.213], [-16.716, -3.661, 22.18], [-19.112, -1.783, 22.166], [-19.541, -4.798, 22.17], [-14.296, -5.584, 22.212], [-18.015, -0.378, 24.765], [-13.193, -4.175, 24.765], [-15.604, -2.276, 24.765], [-16.043, -5.314, 24.765], [-18.454, -3.415, 24.765], [-12.755, -1.137, 24.765], [-21.303, -4.554, 24.765], [-11.001, -1.391, 27.55], [-13.851, -2.53, 27.55], [-16.262, -0.631, 27.55], [-16.7, -3.668, 27.55], [-19.111, -1.77, 27.55], [-19.55, -4.807, 27.55], [-14.289, -5.567, 27.55]]}, "work_of_adhesion_is_capped": "The calculated work to part is larger than the metal's own work of cohesion, so the work of adhesion is the latter. The work to part is the interface's, and a margin of under about 0.1 J/m² doesn't settle which would break first.", "run_times": ["search of a film's placings with PET-MAD (84 atoms): 27 s on 16 vCPUs (Intel Xeon).", "r²SCAN+rVV10 relaxation of a slab, 5 runs (28 to 84 atoms): 65 to 171 s each on 16 vCPUs (AMD EPYC, Intel Xeon)."]}